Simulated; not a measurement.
{"formula": "YSc3S4", "space_group": "Cmmm", "property": "optical response and colour of a metal", "method": {"name": "r²SCAN", "program": "dft", "known_error": "In our tests on 21 metals, its reflectance near 633 nm missed the measured one by 4 percentage points in the median, but by 19 to 28 in copper, TiN and AuAl₂, and in an earlier test by 38 in VN."}, "notes": ["The spectrum is that of independent particles, without local fields or spin–orbit coupling. The free electrons' damping isn't calculated, but taken as 0.1 eV. The transitions between bands are smeared by 0.1 eV, and their lifetimes, which would smooth peaks and dips, are left out.", "A reflectance is a flat surface's at normal incidence, and the colour is that of its mirror reflection in daylight. They and ε are means over polarisations. The film is free-standing and has that mean ε, and the sunlight is AM1.5G. The sphere is far smaller than the wavelength, and a value for a range is a mean over photon energy.", "The lowest plasmon is taken as the first energy at which ε₁ rises through zero with an ε₂ under 2, or under 5 if that zero is sharp. The strongest peak of energy loss can lie far higher."], "structure": {"cell": {"a": 7.486, "b": 10.59, "c": 3.746}, "sites": [["Y", "2a", 0, 0, 0], ["Sc", "2b", 0.5, 0, 0], ["Sc", "4f", 0.25, 0.25, 0.5], ["S", "4h", 0.2612, 0, 0.5], ["S", "4i", 0, 0.2556, 0]], "relaxed_in": "r²SCAN", "starting_structure": "a calculated one from the Alexandria database"}, "values": {"unscreened_plasma_energy_of_free_electrons_eV": 6.23, "least_unscreened_plasma_energy_over_polarisations_eV": 6.17, "polarisation_of_plasmon_and_onset": "none, as they are those of the mean ε", "lowest_plasmon_eV": 2.85, "interband_onset_eV": null, "width_of_clear_window_above_plasmon_eV": 0.0, "reflectance_percent": {"450 nm": 24, "550 nm": 67, "633 nm": 81, "650 nm": 83}, "permittivity_at_633_nm": {"ε1": -6.1, "ε2": 1.9}, "interband_ε2": {"0.5 eV": 8.0, "0.75 eV": 3.1, "1 eV": 2.1, "1.25 eV": 1.8, "1.5 eV": 1.6, "2 eV": 1.4, "3 eV": 1.2, "5 eV": 4.4}, "plasmonic_quality_−ε1/ε2_at_633_nm": 3.1, "colour_CIELAB": {"L*": 85, "a*": -3, "b*": 44, "C*": 44}, "sunlight_absorbed_by_an_opaque_piece_percent": 26, "daylight_through_a_10_nm_film_percent": 78, "width_of_hyperbolic_range_eV": 0.0, "absorption_of_a_small_sphere_in_water_um2_per_um3": {"400 to 700 nm": 59, "700 to 1350 nm": 3.1}, "mean_interband_ε2_from_800_to_2500_nm": 2.7}, "ground_state": {"method": "r²SCAN", "program": "dft", "energy_above_hull_meV_per_atom": 28, "magnetic_order": "none"}, "notes_on_the_results": {"notes": ["The free electrons' plasma energy is 6.23 eV (6.3 along a, 6.2 along b and 6.2 along c). With the transitions between bands, the lowest plasmon lies at 2.85 eV, where the mean ε₁ rises through zero and ε₂, with the free electrons' part, is 1.5. By axis, the lowest plasmons are: 2.87 eV along a, 2.86 eV along b and 2.82 eV along c.", "Up to 8 eV, the mean ε₂ of the transitions between bands has a local peak of 7.5 at 6.0 eV. It is already over 1 at 0.3 eV, the lowest energy that is looked at, so no onset is given. But it falls under 1 higher up. Counting only energies below 5 eV, it stays there longest from 3.17 eV, and that stretch ends at 3.90 eV. It is over 1 at the plasmon, so no clear window, in which it would stay under 1, opens there.", "Between 0.5 and 5 eV, a small sphere of it in water absorbs with its most prominent peak at 2.25 eV, where its cross-section for each volume is 135 μm² per μm³ and ε is −3.4 + 1.7i. The sphere's plasmon needs ε₁ near −3.5 and a small ε₂."]}, "run_times": {"this_property": ["r²SCAN single point with independent-particle optics (8 atoms, 384 k-points, 192-point k-mesh for the optics, 100 bands, k·p interpolation between the k-points): 65 s on 4 vCPUs (AMD EPYC)."]}}